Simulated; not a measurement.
{"formula": "MnBe2", "space_group": "P6_3/mmc", "property": "surface energy and work function", "of": {"face": "(0 0 0 1)", "terminations": ["3 Be, with Mn at 1.30 Å beneath it as cut", "Mn, with Be at 0.44 Å beneath it as cut"]}, "method": {"name": "r²SCAN on a slab", "program": "dft", "known_error": "In our r²SCAN tests on four faces of Fe and Ni, work functions were 0.25 to 1.0 eV too low, and Fe's mean surface energy matched measurement; other magnets' are untested."}, "notes": ["The slab was started in the crystal's magnetic order, and no other was tried at the face.", "The surface stress is rough: in our test on one face of a metal, it went from 0.8 to 1.9 N/m with the mesh and the thickness.", "The moments are sizes, for each element's outermost atoms, however deep those lie. Each is within a sphere whose radius is about 0.4 of its atom's shortest bond, so a change in that bond at the face changes the value by that alone.", "The cut breaks 56.0 Mn–Be (2.50 to 2.53 Å), 18.7 Be–Be (2.15 Å) and 6.2 Mn–Mn (2.61 Å) bonds per nm², for the two new faces together.", "The slab's two sides differ, so its energy and stress are their means, and any pair of numbers is in the order of the terminations.", "The slab is bare and stoichiometric. A learned potential (PET-OMat) chose its cut and starting positions, from which r²SCAN relaxed it, with its middle held. A reconstruction may have been missed, and no other thickness was tried.", "The remaining notes are on the crystal's structure and ground state.", "r²SCAN can give a metal moments that are too large, or that the real one lacks, and can choose the wrong order.", "r²SCAN's large moments on Mn made several metals' volumes over 5% too large in our tests."], "caution": "The crystal's structure or ground state is in some doubt; see the notes after the results.", "structure": {"cell": {"a": 4.31, "c": 6.971}, "sites": [["Mn", "4f", "1/3", "2/3", 0.063], ["Be", "2a", 0, 0, 0], ["Be", "6h", 0.8316, 0.6632, 0.25]], "relaxed_in": "r²SCAN", "starting_structure": "a calculated one from the Materials Project", "slab": {"atoms": 48, "thickness_A": 13.9, "surface_cell": {"a": 4.27, "b": 7.54, "gamma": 90.0}}}, "values": {"mean_surface_energy_J_per_m2": 2.62, "work_function_eV": [4.77, 4.53], "mean_tensile_surface_stress_averaged_over_directions_N_per_m": 0.6, "outer_atoms_move_out_from_slab_middle_A": [{"Be": -0.14}, {"Mn": 0.01}], "moment_within_spheres_of_topmost_atoms_μB": [{"Mn": 2.73}, {"Mn": 3.87}], "their_moment_within_spheres_in_the_crystal_μB": [{"Mn": 3.08}, {"Mn": 3.08}]}, "ground_state": {"method": "r²SCAN", "program": "dft", "energy_above_hull_meV_per_atom": 0, "magnetic_order": "antiferromagnetic"}, "notes_on_the_results": {"notes": ["The remaining notes are on the crystal's structure and ground state.", "In its magnetic order, a distortion strains the crystal by up to 1.0% and shifts atoms by up to 0.01 Å, which is averaged out in the structure that is given."]}, "run_times": {"this_property": ["The learned potential PET-OMat, first guess at the structure, which DFT may not use (24 atoms): 8 s on 4 vCPUs (AMD EPYC).", "The learned potential PET-OMat, screening and relaxations of candidate slabs, 4 runs: from 54 s (at most 96 atoms, 1 face) to 3.0 min (at most 96 atoms, 7 faces) on 16 vCPUs, summing to 8.0 min.", "r²SCAN relaxation in a fixed cell, 7 runs (spin-polarised, cell with vacuum, 5 steps): from 61 s (48 atoms, 45 k-points) to 4.7 min (96 atoms, 25 k-points) on 16 vCPUs (AMD EPYC), summing to 19 min.", "r²SCAN single point, 11 runs (spin-polarised): from 27 s (24 atoms, 936 k-points) to 5.3 min (96 atoms, 49 k-points, cell with vacuum) on 16 vCPUs (AMD EPYC), summing to 25 min.", "Together these used 14 vCPU-hours.", "These runs were for 7 cuts of its faces together."]}}